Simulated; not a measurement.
{"formula": "Cs3RhF7", "space_group": "P4/mbm", "property": "Bader charges", "method": {"name": "r²SCAN, with Bader's analysis of the density", "program": "our DFT code", "known_error": "In our tests on over 100 crystals, our DFT code's and VASP's mean charges of an element differed by 0.01 e in the median, and by about 0.3 e at most, in perchlorates, where our DFT code's match a calculation with all the electrons."}, "notes": ["Sites are numbered by element in the order of the structure's list, and are given only where an element's atoms differ by 0.05 e or more.", "A Bader charge is not an oxidation state: in a salt it's usually smaller, and in an alloy it also counts how the atoms share the space.", "Our own script averages the atoms' charges, and gives any maximum of the density on a bond between two like atoms of a non-metal or metalloid to those atoms.", "The remaining notes are on the crystal's structure and ground state.", "r²SCAN can choose the wrong magnetic order, or give one to a crystal that really has none."], "caution": "The crystal's structure or ground state is in some doubt; see the notes after the results.", "structure": {"cell": {"a": 8.408, "c": 6.33}, "sites": [["Cs", "2a", 0, 0, 0], ["Cs", "4h", 0.188, 0.688, 0.5], ["Rh", "2d", 0, 0.5, 0], ["F", "2b", 0, 0, 0.5], ["F", "4g", 0.1599, 0.6599, 0], ["F", "8k", 0.386, 0.886, 0.2166]], "relaxed_in": "r²SCAN", "starting_structure": "a calculated one from the Alexandria database"}, "values": {"mean_charges_e": {"Cs": 0.93, "Rh": 2.0, "F": -0.68}, "charges_of_unlike_sites_e": {"F1": -0.89, "F2": -0.63, "F3": -0.66}, "mean_basin_volumes_Å3": {"Cs": 34.7, "Rh": 10.3, "F": 15.6}}, "ground_state": {"method": "r²SCAN", "program": "our DFT code", "energy_above_hull_meV_per_atom": 0, "magnetic_order": "ferromagnetic", "kind_of_order_is_decided_in_this_method": false}, "notes_on_the_results": {"notes": ["The remaining notes are on the crystal's structure and ground state.", "The magnetic order is undecided, since the lowest states are too close to rank with confidence.", "Without a U, the gap in r²SCAN of a compound with moments on an open d shell can be several times too narrow.", "The ground state leaves out spin–orbit coupling, which is strong on Rh, and can change or remove the moments, and with them the order and any gap."]}, "run_times": {"this_property": ["Our DFT code, r²SCAN single point with Bader charges (22 atoms, 96 k-points, spin-polarised): 44 s on 16 vCPUs (Intel Xeon)."]}}